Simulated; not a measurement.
{"what": "the F 1s and N 1s XPS lines at a defect", "defect": "a dangling bond on N, backed by two Si", "passivant": "F", "place": "3.7 Å into the amorphous Si₄O₅N₂ from interface 2, Si(001) under Si₄O₅N₂", "stack": "Si₄O₅N₂ on Si(001)", "series": ["XPS lines: one dangling bond's passivants (at H146, a dangling bond on N, backed by two Si) in a stack of Si₄O₅N₂ on Si(001), by the passivant", "XPS lines: F on the dangling bonds in a stack of Si₄O₅N₂ on Si(001)"], "model": "The clean cell has 236 atoms and is 11.5 × 11.5 Å in the plane. It repeats 18 Å of Si and 11 Å of amorphous Si₄O₅N₂, with no vacuum. In the plane the Si has r²SCAN's lattice constant (a = 5.444 Å). The film is one small, fully bonded network of about 2.4 g/cm³, which stands in for the glass. The channel's atoms with one, two and three bonds to O or N number 4, 4 and 1 at interface 1, and 4, 5 and 3 at interface 2. The cell is one of 48 networks that were annealed by switching bonds under a model of springs, with six H atoms on chosen sorts of site. The learned potential PET-MAD relaxed the lowest, and r²SCAN chose among eight for a low energy, a clean gap, a small field in the channel and a usual density. The cell was aged until 47 anneals and pushes with PET-MAD proposed nothing that r²SCAN put 0.01 eV lower. r²SCAN then relaxed its atoms and its period. A real interface has many local structures, and this is only one.", "method": "XPS binding energies by ΔSCF in VASP 6.6.1, with plane waves to 420 eV and PAW potentials, in the screened hybrid HSE06, the meta-GGA r²SCAN and the GGA PBEsol, each self-consistent. A binding energy is the total energy with one core electron taken from one atom, less the ground state's, with the atoms held. The valence electrons relax about the hole. The hole is spherical and has no spin, and the other core electrons are frozen, so there are no multiplets, spin–orbit splittings, satellites or widths. The structures were relaxed beforehand in our DFT code's HSE06. The runs have the one k-point (¼, ¼, ¼). The electron leaves the cell, and the hole's periodic images are removed by this study's own solution of Komsa and Pasquarello's model, with the layers' calculated optical permittivities. That leaves a lone hole at its nearest interface, with the thick layer on each side going on for ever, and with any layer of under 8.5 Å between them as it is. No layer has free carriers. The defect has the lowest form that a search found near its site, from starts that were built by rule or proposed by learned potentials. It's named as it was built, and its bonds show what it became. Only a few of the added and near atoms have a hole. Most near ones were picked for a bond to an added atom or for the largest change of their potential in our DFT code, so they aren't typical. Each charge has the spin that a search for lower electronic states found in our DFT code, and keeps it with the hole. Of the charges that stayed at the defect, those given are up to three that HSE06 has lowest as the Fermi level crosses the gap of Si, with the one at its top, and the neutral one of a bare O vacancy. None under −4 was tried, and those over +4 only for some impurities and added protons. The defect's own images are removed by that model too, with static permittivities, and its cell is lined up with the clean stack at the far atoms. The PAW files are F, H, N, O and Si_GW. VASP's warning from BRMIX comes once, as a charged cell's run starts from neutral atoms' densities, and is harmless there. Where mixing didn't settle, a run went on by direct minimisation, and any error from FEXCP is that first try's.", "known_errors": "Against measurements, this study's HSE06 values (r²SCAN's at metals) were off on average by 0.32 eV (28.4%) in 55 shifts of atoms at interfaces or defects (with the right sign in 50 of the 51 of 0.3 eV or more), 0.33 eV (12.1%) in 16 shifts between layers (with the right sign in 16 of the 16 of 0.3 eV or more) and 0.42 eV (42% of a typical shift of 1 eV) in 38 lines counted from another element's or from a metal's Fermi level. Our marks are 25% with nine right signs in ten for each of the first two groups, and 0.5 eV for the third. By those, the first misses. Without GeO₂'s values, whose miss led us to change Ge's PAW file, the first group was 0.29 eV (26.6%) off, and the first misses. 49 more measured values have no calculated one. A measured peak's assignment to a bonding is itself often inferred, and some were measured on another shell, as Ga's and Ge's 3d. As a test of the frozen core, HSE06's shifts between gas molecules were set against all-electron ΔSCF in PySCF: F 1s was, on average over 9 shifts, 0.05 eV (3%) off, mostly too large; N 1s was, on average over 5 shifts, 0.07 eV (2%) off. In r²SCAN, a cell of twice the area moved six shifts in three clean stacks by up to 0.04 eV (4% of a shift of 1 eV), and a 4 × 4 mesh of k-points by up to 0.01. A shift between two layers includes this model's interface dipole. Its error can only be judged from the band offsets, which have the functional's own error too. Over this study's defects the size checks average 0.02, 0.03 and 0.07 eV at charges 0, ±1 and ±2 (about 9, 3 and 6% of the initial-state changes), though far-reaching forms have none. At ±3 and ±4, where few have one, the correction for the defect's images averages 0.4 eV (25%). No higher charge has one, so those are the least sure. ", "notes": ["No value is given where a run didn't converge or gave no result. That is so in HSE06 for F237 in charge 0 and N145 in charge 0.", "No value is given where the hole pulls an empty level under the filled ones, and draws electrons into it, which sudden photoemission need not do. That is so in r²SCAN and PBEsol for F237 in charge 0 and N145 in charge 0."], "conventions": "A shift is positive where the binding energy is higher, and counts from a layer's mean line in the clean stack: N 1s from that of the amorphous Si₄O₅N₂. A mean line is that of the layer's regular inner atoms, with their mean initial state and the mean screening of up to three of them. A shift's initial-state part is that of the core's Kohn–Sham level in the ground state, and its final-state part is the rest, which comes from how the hole is screened. Each binding energy is calculated as a difference from the same line in a gas, and put on an absolute scale by the measured F 1s at 694.23 eV in HF (as given in Huang, J. Chem. Theory Comput., 20, 7990, 2024) and N 1s at 405.56 eV in NH₃ (as given in Huang, J. Chem. Theory Comput., 20, 7990, 2024). A shift uses no measured value. The valence edge of Si is its bulk's, at the layer's middle in the clean stack, in each functional's own bands, and a crystal's includes spin–orbit coupling. Its distance from this cell's last filled level is our DFT code's, with r²SCAN's for PBEsol. A measurement from the Fermi level is higher by that level's height over the edge. An IAO charge is an atom's charge in our DFT code's intrinsic atomic orbitals, in HSE06, without the hole. Atoms keep their numbers in the clean stack. A depth counts from the plane that divides two layers, which an interface's own atoms can lie on either side of. Both interfaces are Si(001) under Si₄O₅N₂. Added atoms follow the last. A change is an atom's binding energy with the defect, less its own in the clean stack. Places in Å count from the defect's centre, with z across the layers.", "mean_lines_of_the_clean_stack": [{"line": "N 1s", "layer": "amorphous Si₄O₅N₂", "inner_atoms": 5, "of_which_a_hole_counts_in_the_mean": 3, "shift_eV": "the zero", "N 1s binding energy from the valence edge of Si, eV": {"HSE06": 397.67, "r²SCAN": 397.91, "PBEsol": 398.19}, "standard_deviation_of_their_initial_state_shifts_in_PBEsol_eV": 0.24, "slope_of_the_layer's_initial_state_shifts_along_z_in_PBEsol_eV_per_nm": -0.26, "part of the line that is screening by the other layers, in the continuum model, eV": -0.27}], "the_same_atoms_in_the_clean_stack": [{"atom": "N145", "place": "3.7 Å into the amorphous Si₄O₅N₂ from interface 2", "bonds_angstrom": {"H146": 1.009, "Si153": 1.708, "Si151": 1.711}, "bond_angles_degrees": [118, 118, 121], "iao_charge": -1.07, "N 1s shift, eV": {"HSE06": 0.04, "r²SCAN": 0.09, "PBEsol": 0.01}, "parts_of_PBEsol's_shift_eV": {"initial_state": -0.23, "final_state": 0.24}}, {"atom": "N124", "place": "3.9 Å into the amorphous Si₄O₅N₂ from interface 2", "bonds_angstrom": {"Si161": 1.713, "Si158": 1.737, "Si151": 1.792}, "bond_angles_degrees": [110, 115, 125], "iao_charge": -1.14, "N 1s shift, eV": {"HSE06": -0.12, "r²SCAN": -0.12, "PBEsol": -0.13}, "parts_of_PBEsol's_shift_eV": {"initial_state": 0.07, "final_state": -0.2}}], "with_the_defect": [{"charge": "0", "net_spin_moment_mu_B": 0, "Fermi levels at which our DFT code's HSE06 has it lowest of the charges that stayed at the defect, in eV over the valence edge of Si where that layer comes nearest, in a gap of 1.13 eV": [0.0, 1.13], "place": "3.7 Å into the amorphous Si₄O₅N₂ from interface 2", "new_bonds_angstrom": {"N145–F237": 1.43}, "atoms_with_a_hole": [{"atom": "F237", "which": "added", "place": "3.6 Å into the amorphous Si₄O₅N₂ from interface 2", "bonds_angstrom": {"N145": 1.43}, "iao_charge": -0.24}, {"atom": "N145", "which": "bonded to the added F", "place": "3.7 Å into the amorphous Si₄O₅N₂ from interface 2", "bonds_angstrom": {"F237": 1.43, "Si151": 1.753, "Si153": 1.757}, "bond_angles_degrees": [107, 109, 116], "iao_charge": -0.58}, {"atom": "N124", "which": "3.4 Å from the defect's centre", "place": "3.9 Å into the amorphous Si₄O₅N₂ from interface 2", "bonds_angstrom": {"Si161": 1.721, "Si158": 1.746, "Si151": 1.765}, "bond_angles_degrees": [112, 116, 126], "iao_charge": -1.13, "N 1s shift, eV": {"HSE06": 0.14, "r²SCAN": 0.14, "PBEsol": 0.12}, "parts_of_PBEsol's_shift_eV": {"initial_state": 0.34, "final_state": -0.22}, "change_eV": {"HSE06": 0.26, "r²SCAN": 0.26, "PBEsol": 0.25}, "parts_of_PBEsol's_change_eV": {"initial_state": 0.27, "final_state": -0.02}}], "near_atoms_angstrom": {"F237": [0.28, -0.65, 0.09], "N145": [-0.28, 0.65, -0.09], "Si151": [1.04, 1.79, 0.1], "Si153": [-1.64, 0.85, 1.01], "O235": [2.29, 1.22, -0.75], "N130": [-2.25, -0.64, 1.6], "N123": [1.52, 1.84, 1.73], "O221": [-1.07, 1.71, 2.27], "O217": [-2.71, 1.74, 0.18], "O227": [1.3, -0.16, -3.01], "Si156": [-1.28, -1.57, 2.73], "O193": [0.08, -0.9, 3.3], "N124": [0.41, 3.39, -0.29], "O196": [0.74, 2.38, -2.66], "O192": [2.81, -1.89, -1.64], "O220": [-0.9, -3.03, 2.1], "O236": [1.86, -3.42, 0.41], "Si161": [-0.16, 3.48, -1.91], "O190": [-1.75, 3.13, -1.86]}, "PBEsol's initial-state changes of the near atoms' lines, with no hole, eV": {"N145 1s": 1.94, "Si151 2p": 0.12, "Si153 2p": 0.21, "O235 1s": 0.08, "N130 1s": 0.1, "N123 1s": 0.13, "O221 1s": 0.09, "O217 1s": 0.19, "O227 1s": -0.18, "Si156 2p": 0.05, "O193 1s": 0.03, "N124 1s": 0.27, "O196 1s": -0.02, "O192 1s": -0.09, "O220 1s": 0.01, "O236 1s": -0.02, "Si161 2p": 0.09, "O190 1s": 0.07}}], "median minutes for one hole on 32 CPUs, with each functional starting from the last one's orbitals": {"PBEsol": 3.9, "r²SCAN": 5.2, "HSE06": 18.3}, "run_times": ["single points of the ground state in VASP, in PBEsol, then r²SCAN, then HSE06, 2 runs (236 atoms): 1,782 to 2,167 s each on 32 vCPUs (AMD EPYC, Intel Xeon).", "single points with a core hole in VASP, in PBEsol, then r²SCAN, then HSE06, 8 runs (236 atoms): 1,089 to 4,538 s each on 32 vCPUs (AMD EPYC, Intel Xeon)."]}